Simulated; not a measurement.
{"formula": "Rb2Cd3ZnF12", "space_group": "R-3m", "property": "magnetic ground state among collinear orders", "method": {"name": "r²SCAN", "program": "dft", "known_error": "On oxides and halides that come out as metals without a U in our tests, it told rightly whether a magnet has a net moment or is an antiferromagnet in 25 of 44, and gave moments to 32 of 38 that have no magnetic order. Its competing phases and elements may have used any of our builds. Put on one zero, their energies agreed within 0.13 meV per atom in nine of ten, but about one magnetic run in fifty ended in another state."}, "notes": ["The moments are spins alone, and a site's is that within a sphere whose radius is about 0.4 of its atom's shortest bond.", "A label such as F1 counts that element's sites, in the structure's order.", "Without a U, r²SCAN can turn an insulating oxide or halide with moments into a metal.", "r²SCAN can give a metal moments that are too large, or that the real one lacks, and can choose the wrong order."], "caution": "Some of these results are doubtful; see the notes after them.", "values": {"magnetic_order": "ferromagnetic", "kind_of_order_is_decided_in_this_method": true, "net_moment_μB_per_formula_unit": 2.0, "magnetisation_T": 0.072, "site_moments_μB": {"Cd": 0.11, "Zn": 0.26, "F1": 0.13, "F2": 0.12}, "spin_polarisation_at_fermi_level_percent": -95, "whole_band_gap_of_the_insulating_spin_eV": 5.11, "list_of_orders": [{"order": "parallel spins", "energy_meV_per_magnetic_atom": 0}, {"order": "spins opposed in 1/6 of the Zn–Zn pairs at 7.69 Å", "energy_meV_per_magnetic_atom": 14.1}, {"order": "spins opposed in 1/3 of the Zn–Zn pairs at 7.69 Å", "energy_meV_per_magnetic_atom": 27}, {"order": "spins opposed in 2/3 of the Zn–Zn pairs at 7.69 Å", "energy_meV_per_magnetic_atom": 42}, {"order": "spins opposed in all of the Zn–Zn pairs at 7.69 Å", "energy_meV_per_magnetic_atom": 53}]}, "structure": {"cell": {"a": 7.745, "c": 18.785}, "sites": [["Rb", "6c", 0, 0, 0.3407], ["Cd", "9d", 0.5, 0, 0.5], ["Zn", "3a", 0, 0, 0], ["F", "18h", 0.1199, 0.8801, 0.9436], ["F", "18h", 0.1295, 0.8705, 0.2065]], "relaxed_in": "r²SCAN", "starting_structure": "a calculated one from the Alexandria database"}, "ground_state": {"method": "r²SCAN", "program": "dft", "energy_above_hull_meV_per_atom": 67}, "notes_on_the_results": {"notes": ["By their coarse meshes of k-points, the list's energies can be several meV off.", "The polarisation is averaged over about 0.1 eV, and is negative since it favours the minority spin.", "This is the lowest state found from eight collinear starts. The list's distances and energies, per Zn, are from rougher runs with fewer k-points, on the structure relaxed from parallel spins. With the two compared states relaxed and with the full k-points, the best other state of short period (spins opposed in 1/3 of the pairs at 7.69 Å) lies 23 meV per Zn higher. An order that turns over less often, as with two layers up and two down, or unevenly, as with one spin in four, lies closer to parallel spins, at +9.4 meV per Zn with the full k-points, but isn't counted as the best other state. The list leaves out the state without moments, which lies at +77.", "The Zn ions lie on a symmetry axis and, by a rough count from the net moment, may have their d level partly filled. Uniform strains that split it led to no clearly lower state, but no run started from a Jahn–Teller distortion that alternates from ion to ion. So r²SCAN could have missed a gap that needs such a distortion, or an order of the orbitals or charges.", "The ground state's Fermi level lies about 0.5 eV below a gap of about 4.4 eV, with 2 holes between them for every 18 atoms. It is a half-metal, with its gap in the majority spin. The polarisation's average reaches an edge of that gap, so the polarisation isn't a half-metal's 100% in the other spin, and the crystal may only be near one."]}}